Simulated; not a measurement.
{"formula": "Rb2NaZnCl5", "space_group": "Cmc2_1", "property": "band gap", "method": {"name": "HSE06, without phonons or spin–orbit coupling, but for the values that name the coupling", "program": "dft"}, "values": {"band_gap_eV": 4.71, "gap_type": "direct", "valence_top_at": "Γ", "conduction_bottom_at": "Γ", "least_direct_gap_eV": 4.71, "band_gap_with_spin_orbit_eV": 4.7}, "structure": {"cell": {"a": 4.044, "b": 18.296, "c": 13.4}, "sites": [["Rb", "4a", 0, 0.1223, 0], ["Rb", "4a", 0, 0.1398, 0.3627], ["Na", "4a", 0, 0.214, 0.6556], ["Zn", "4a", 0, 0.4422, 0.2531], ["Cl", "4a", 0, 0.0425, 0.6655], ["Cl", "4a", 0, 0.2972, 0.0253], ["Cl", "4a", 0, 0.322, 0.3002], ["Cl", "4a", 0, 0.3598, 0.6794], ["Cl", "4a", 0, 0.5017, 0.3987]], "relaxed_in": "r²SCAN+rVV10", "starting_structure": "a calculated one from the Alexandria database"}, "ground_state": {"method": "r²SCAN+rVV10", "program": "dft", "energy_above_hull_meV_per_atom": 59, "band_gap_eV": 3.77, "magnetic_order": "none"}, "notes_on_the_results": {"notes": ["The gap with spin–orbit coupling is HSE06's, less the 0.01 eV that the coupling takes from the gap in r²SCAN on this structure."], "on_the_method": {"known_error": "In our tests on ten ionic halides to which it gave 4 to 6 eV, HSE06 was 1.1 to 2.6 eV narrower than the measured band gap."}}, "run_times": {"this_property": ["HSE06 single point with band energies (18 atoms, 10 k-points, bands at 4 k-points): 32 s on 16 vCPUs (Intel Xeon).", "r²SCAN single point, 2 runs (18 atoms): 16 s (20 k-points) and 47 s (80 k-points) on 4 vCPUs (Intel Xeon).", "r²SCAN single point with band energies (18 atoms, 20 k-points, bands at 54 k-points): 14 s on 16 vCPUs (Intel Xeon).", "r²SCAN single point with band energies (18 atoms, 20 k-points, bands at 5 k-points): 30 s on 4 vCPUs (Intel Xeon).", "r²SCAN+SOC single point with band energies (18 atoms, 20 k-points, with a search for the band edges over many further k-points): 1.9 min on 16 vCPUs (Intel Xeon).", "Together these used 49 vCPU-minutes.", "Of these, the runs added for a study of the band edges with spin–orbit coupling (methods run: r²SCAN, r²SCAN+SOC) used 41 vCPU-minutes.", "A calculation may also rest on runs that weren't added for it."]}}